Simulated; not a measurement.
{"formula": "K2Li2UTe4", "space_group": "C2/m", "property": "electric field gradients and quadrupole couplings", "method": {"name": "r²SCAN+rVV10", "program": "dft", "known_error": "In our tests on 74 crystals, none a known magnet or with a U, 83 quadrupole couplings lay typically 10% from the measured ones, but small ones can be far off, and in four salts with nearly degenerate d orbitals Fe's Mössbauer splittings were mostly 1.6 to 3 times too large."}, "notes": ["The gradients are for atoms at rest. Vzz is the tensor's principal value of largest size. A coupling is the size of eQVzz/h, for the isotope's tabulated quadrupole moment Q (Stone, IAEA, INDC(NDS)-0833, 2021). A site's number counts its element's sites in the structure's order.", "Spin–orbit coupling is left out, which can move the gradients at and beside U and Te. In our tests it moved some heavy elements' by next to nothing, and Bi's in Bi₂Se₃ by over half.", "The gradients are those of the magnetic state, whose order, uneven filling of the orbitals or slight distortion can give a site a gradient or an asymmetry that the structure's symmetry forbids. Where it makes a site's atoms differ, the largest is given. An NQR line leaves out the hyperfine field of that order, which would split it.", "The remaining notes are on the crystal's structure and ground state.", "A partly filled 5f shell has several states in r²SCAN, and a calculation can end in one that is up to 0.1 eV per atom above the lowest, with another gap and another ranking of the magnetic orders.", "The ground state's moments on uranium are the spins alone, without the orbital moments that spin–orbit coupling brings. The real moments on uranium, and their order, may be quite different, or they may vanish.", "With moments on an open 5f shell, the gap in r²SCAN+rVV10 was typically one to two thirds of HSE06's in our tests, both without spin–orbit coupling, which may narrow them.", "With spin–orbit coupling a gap in r²SCAN+rVV10 is usually too narrow, so it needn't be nearer the real one than the gap without.", "r²SCAN+rVV10 can choose the wrong magnetic order, or give one to a crystal that really has none."], "structure": {"cell": {"a": 16.342, "b": 4.535, "c": 8.254, "beta": 110.64}, "sites": [["K", "4i", 0.1361, 0, 0.5641], ["Li", "4i", 0.3172, 0, 0.0093], ["U", "2a", 0, 0, 0], ["Te", "4i", 0.1986, 0, 0.1875], ["Te", "4i", 0.4855, 0, 0.2436]], "relaxed_in": "r²SCAN+rVV10", "starting_structure": "a calculated one from the Alexandria database"}, "values": {"sites": {"K": {"Vzz_1e21_V_per_m2": -0.39, "asymmetry": 0.28, "isotope": "39K", "quadrupole_coupling_size_MHz": 0.572, "highest_NQR_line_MHz": 0.29}, "Li": {"Vzz_1e21_V_per_m2": -0.023, "asymmetry": 0.41, "Vzz_axis": "along b", "isotope": "7Li", "quadrupole_coupling_size_MHz": 0.023, "highest_NQR_line_MHz": 0.012}, "U": {"Vzz_1e21_V_per_m2": null}, "Te1": {"Vzz_1e21_V_per_m2": -4.37, "asymmetry": 0.62}, "Te2": {"Vzz_1e21_V_per_m2": -1.69, "asymmetry": 0.65}}}, "ground_state": {"method": "r²SCAN+rVV10", "program": "dft", "energy_above_hull_meV_per_atom": 0, "magnetic_order": "antiferromagnetic"}, "notes_on_the_results": {"notes": ["In 10²¹ V/m², Vzz comes out as +4.24 (asymmetry 0.19) at U. That isn't given as a value, since the f shell may be partly filled, and this calculation can't be relied on for which of its orbitals are filled."]}, "run_times": {"this_property": ["r²SCAN+rVV10 single point with electric field gradients, with its SCF unconverged, 2 runs (18 atoms, 192 k-points, spin-polarised): 19 to 30 min each on 16 vCPUs (Intel Xeon).", "r²SCAN+rVV10 single point with electric field gradients (18 atoms, 192 k-points, spin-polarised): 13 min on 32 vCPUs (Intel Xeon).", "Together these used 20 vCPU-hours."]}}